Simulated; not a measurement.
{"property": "adsorption energy beyond DFT", "adsorbate": "SiMe3(OMe)", "adsorbate_name": "methoxytrimethylsilane", "adsorbate_formula": "C4H12OSi", "surface": "bare Cu(111)", "series": ["Adsorption of trimethylsilyl compounds, Me3SiX, on bare Cu(111), changing the group X", "Adsorption of the methoxysilanes on bare Cu(111), changing the number of methoxy groups", "Adsorption of SiMe3(OMe) on the close-packed faces of bare metals, changing the metal", "Adsorption of SiMe3(OMe) on the metals, nitrides and oxides that meet in selective deposition, changing the surface"], "definition": "The energy of the slab with one adsorbate, less those of the relaxed clean slab and the free adsorbate, so that a negative one means binding. It has no zero-point, thermal or spin–orbit term.", "slab": "The slab was cut from the bulk crystal, with 4 atomic layers. The lowest 2 are held at the bulk's places. Its cell has 64 Cu, and one adsorbate on one side, which is 1.14 per nm².", "structures": "A value beyond DFT is from single points in our DFT code on r²SCAN+rVV10's lattice and structures, and not at its own minimum. The structure with the adsorbate is the lowest found in which it stays whole, from poses that learned potentials proposed. Its O is bonded to 1 Cu of the surface.", "methods": {"RPA": "Exact exchange and the RPA's correlation on PBEsol's orbitals, with PAW, cutoffs of 570 eV for the orbitals and 200 eV for the response, and our DFT code's own corrections for that cutoff and for the mesh. It takes the whole slab, without spin, in a cell 26 Å high, with a shifted 2×2 mesh, and the free adsorbate in a box. The slab has Fermi–Dirac smearing of 0.1 eV.", "the functionals": "Plane-wave PAW DFT in our DFT code, with a dipole correction and Gaussian smearing of 0.2 eV, extrapolated to none. r²SCAN+rVV10 relaxed the slabs at a cutoff of 570 eV with a shifted 2×2 mesh, and their energies are single points with a shifted 4×4 mesh. rev-vdW-DF2 and vdW-DF2 each relaxed the lowest structure and its references again, with no search of its own (so a looser form may be lower in it) and with the slab scaled to its own lattice, at 510 eV (570 for vdW-DF2). VASP 6.6.1 repeated the main single points at 600 eV, from two starts of the spins and with a free moment. In at least one of VASP's single points the second start didn't finish, so the first was taken. The free adsorbate is in a box, at Γ with 0.01 eV of smearing, relaxed from a conformer that the learned potential OrbMol chose. Our DFT code's cutoffs are the middle of a smooth edge, and its single points have its search for lower electronic states. The slab's runs have no spin."}, "known_errors": {"beyond DFT": "This sort of face and adsorbate is unchecked against measurements. Against 16 measured energies of NH₃ and small organic molecules on Cu, Ag, Au and Pt, RPA erred by 0.12 eV (18%) on average, and missed our marks for changes between like cases; r²SCAN+rVV10 erred by 0.22 eV (31%) in the same cases. In tests of convergence alone, a finer mesh or a higher response cutoff moved the RPA by 0.01 eV (1%) on average.", "the functionals": "Against 16 measured energies of NH₃ and small organic molecules on Cu, Ag, Au and Pt, r²SCAN+rVV10 failed our check. It missed them by 0.22 eV on average (31% of their mean), always binding too strongly, and changes between like cases by 0.22 eV (42%). The other methods' errors in the energies were 11% in rev-vdW-DF2, 34% in vdW-DF2 and 55% in RPBE (4 cases). None of those adsorbates had Si. Against the RPA on its own structures, on Cu, Ru, Mo and TiN, r²SCAN+rVV10 bound molecules more strongly by 0.42 eV on average (44%, in 38 cases), and atoms and radicals by 0.45 eV (12%, in 17). rev-vdW-DF2 did so by 21% and 13%. In 70 random cases, two searches that were at least as thorough as this one differed by over 0.05 eV in five (by up to 1.2 eV, or about 50%), and in a sixth only one of them found a minimum with the molecule whole. So a lower structure is missed in a few per cent or more. In 25 cases, 1.3 to 2 times the area moved the energy by 0.02 eV on average (1%), and 0.19 at most. On ten metallic faces two more held layers moved CO's and O's energies by 0.06 eV on average (2%), and by 0.13 at most."}, "adsorption_energy_eV": {"RPA": -0.29, "r²SCAN+rVV10": -0.68, "rev-vdW-DF2": -0.5, "vdW-DF2": -0.45}, "agreement": "All the methods agree on the sign.", "structure": {"about": "In Å, from the slab's nearest atom, with z along the outward normal.", "cell_ang": [[10.07, 0.0, 0.0], [-5.035, 8.721, 0.0], [0.0, 0.0, 27.0]], "adsorbate": ["Si 1.38 3.29 3.61", "C 2.97 4.14 3.18", "H 3.27 4.81 3.99", "H 2.89 4.76 2.28", "H 3.78 3.42 3.02", "C -0.08 4.44 3.49", "H -1.03 3.91 3.61", "H -0.03 5.21 4.26", "H -0.10 4.95 2.52", "C 1.50 2.60 5.34", "H 1.78 3.40 6.03", "H 2.26 1.82 5.42", "H 0.55 2.18 5.71", "C 0.33 0.93 2.93", "O 1.18 2.01 2.53", "H 0.56 0.60 3.94", "H 0.52 0.08 2.25", "H -0.73 1.21 2.85"], "nearest_atoms_of_the_slab": ["Cu 0.00 0.00 0.00", "Cu 2.53 4.38 0.01", "Cu 1.27 2.20 0.16", "Cu 0.00 4.39 0.02", "Cu 2.54 0.00 0.02", "Cu 3.79 6.56 0.02", "Cu -1.27 2.19 0.01", "Cu 5.05 4.37 0.02", "Cu -1.25 6.56 0.03", "Cu 3.80 2.19 0.02", "Cu 1.27 -2.17 0.02", "Cu 1.27 6.56 0.03", "Cu -2.51 4.37 0.03", "Cu -2.51 0.01 0.03"]}, "run_times": ["the RPA on PBEsol's orbitals, in our DFT code (82 atoms): 168 s on one H200.", "the RPA on PBEsol's orbitals, in our DFT code (64 atoms): 168 s on one H100.", "the RPA on PBEsol's orbitals, for the free adsorbate, in our DFT code (18 atoms): 50 s on one H100."]}